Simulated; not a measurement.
{"property": "core-level binding energies and their shifts (XPS)", "surface": "Ru(0001), with a full layer of H in fcc hollows", "species": "SiH3 (silyl radical), adsorbed whole. Its Si is bonded to 1 H and 3 Ru of the surface; 1 of its H is bonded to 1 Ru of the surface. Within the slab 2 Ru–H bonds opened.", "structure_from": "r²SCAN+rVV10 in our DFT code relaxed it, after a search with a learned potential. It's the lowest structure found in which the adsorbate stays whole, and its reactions, which may lead lower, weren't searched for. In that functional it lies at -1.95 eV from the clean slab and the free adsorbate.", "series": ["Core levels after adsorption of SiHx on Ru(0001), with a full layer of H in fcc hollows, changing the number of H", "Core levels after adsorption of SiH3 on Ru(0001), changing how the surface is ended"], "slab": "The slab was cut from the bulk crystal, with 4 atomic layers. The lowest 2 are held at the bulk's places. Here its cell has 64 Ru, 19 H and Si in all, on 1.01 nm², which makes 0.99 of the added species per nm².", "definition": "A binding energy is the energy that takes one electron out of that atom's core shell, with the other electrons relaxed and the nuclei held, as in the main line of an X-ray photoelectron spectrum (XPS). It counts from the Fermi level. For a shift from a gas, the clean face's work function is added. A shift is this line less the other, so that a positive one is a higher binding energy. Its initial-state part is the change in the depth of the shell's Kohn–Sham level without a hole, and its final-state part is the rest, which is negative where the hole is better screened. Satellites, multiplets and vibrations are left out.", "method": "Plane-wave PAW DFT in VASP 6.6.1, in r²SCAN, RPBE and PBEsol, all on that one structure, with a cutoff of 450 eV, real-space projectors, Gaussian smearing of 0.15 eV, a shifted 3×3 mesh, and the Coulomb kernel cut off across the vacuum. The PAW files are Ru, H and Si_GW. Each energy is the difference of two self-consistent total energies, with and without the hole (ΔSCF). The hole is spherical and has no spin, and the rest of the core is frozen. The runs have no spin. The electron goes to the Fermi level. Our own classical correction, for a charge and its mirror image with the calculated dipole, takes out the repulsion of the hole's periodic images. Charges are Bader's, from critic2, and count the hole's own. They're only a rough guide to a shift, since a hole makes its atom's basin swell, and the border between two atoms of one element moves easily. So a species' gain of Bader electrons overstates what the hole draws from the slab, most of all where its atom is bonded to the surface. A bond here is a distance within about 0.4 Å of the sum of two covalent radii.", "scale": "The calculation gives only differences, so each functional is made to match one measured line of each element, which no shift depends on: Si 2p3/2 at 107.1 eV in SiH4 gas (our estimate from the 107.3 eV that Ozaki et al., 2016 give for Si 2p, which we take for the doublet's centre); Ru 3d5/2 at 280 eV from the Fermi level in ruthenium (as given by the X-Ray Data Booklet).", "known_errors": "Our lab check was on faces of metals, clean and with atoms or small molecules. r²SCAN missed 19 measured shifts of the substrate's own top atoms by 0.07 eV on average, or 20% of their mean size (RPBE by 0.06 eV and PBEsol by 0.06 eV), and by 0.1 at most, and had the right sign in 15 of the 15 of 0.2 eV or more. It missed 34 binding energies by 0.20 eV on average, or 0.05% (RPBE by 0.26 eV and PBEsol by 0.27 eV), and by 0.7 at most. In a change of those from one species or surface to another it missed by 0.29 eV, or 23% of the changes' mean size. That met our own marks. It had no case like this one, with such a species on this sort of substrate, so these values' errors may be larger. On the molecules by which we chose the PAW files, r²SCAN's shifts differed on average from those of all-electron PySCF, whose whole core relaxes, by 0.18 eV for Si (7%; 6 molecules; 0.11 eV in the final-state part alone) and 0.34 eV for Ru (5%; 3 molecules; 0.07 eV in the final-state part alone). In tests on Al, Cu or Ru, a line moved by 0.02 eV on average and 0.07 at most with the holes twice as far apart, at the same coverage (6 holes, in PBEsol); by 0.01 eV on average and 0.02 at most with a finer k-mesh (6 holes, in PBEsol); by 0.04 eV on average and 0.14 at most with a cutoff of 600 eV and exact projectors (6 holes, in r²SCAN). At the top of a tall species the holes' distance moved one by 0.11 eV. No thicker slab of a metal was tested. No shift of a surface species from a free molecule was checked against measurements, and such a one also has the error of the face's vacuum level. The lines are for this coverage, and include the field of the species in the other cells. In three PBEsol tests outside metals, a quarter of the coverage moved a line by 0.14 to 0.37 eV, or 14 to 27% of the species' change to the vacuum level. A line also depends on its structure: bonds 0.02 Å shorter moved one molecule's Hf 4f by 0.22 eV.", "substrate": {"about": "Its own lines are of a hole in a supercell of 96 atoms of the bulk crystal, at the slab's calculated lattice. The scales' crystals have lattices of their own, so even a pure metal's line can differ a little from the one that sets its scale.", "binding_energy_eV": {"Ru 3d5/2": {"r²SCAN": 279.99, "RPBE": 280.0, "PBEsol": 279.99}}, "clean_face's_work_function_eV": {"r²SCAN": 5.0, "RPBE": 4.84, "PBEsol": 5.03}, "work_function_with_the_species_in_r²SCAN_eV": 4.76}, "lines": [{"line": "Si 2p3/2", "atom": "Si1", "which_is": "Si in SiH3, bonded to 4 H, and to 3 Ru of the surface", "atoms_like_it_with_itself": 1, "bond_lengths_ang": {"H": [1.49, 1.49, 1.7, 1.71], "surface Ru": [2.42, 2.43, 2.92]}, "height_over_the_clean_face's_outermost_heavy_atom_ang": 2.2, "binding_energy_eV": {"r²SCAN": 99.98, "RPBE": 99.99, "PBEsol": 99.99}, "shifts": [{"from": "free SiH4's Si bonded to 4 H", "eV": {"r²SCAN": -2.12, "RPBE": -2.27, "PBEsol": -2.08}, "initial-state_part_in_r²SCAN_eV": 1.26, "final-state_part_in_r²SCAN_eV": -3.38}], "in_r²SCAN": {"bader_charge_without_and_with_the_hole_e": [2.17, 1.03], "species'_gain_of_bader_electrons_with_the_hole": 1.02, "correction_for_the_hole's_images_already_included_eV": -0.02}}, {"line": "Ru 3d5/2", "atom": "Ru2", "which_is": "surface Ru bonded to 3 H and 9 Ru, and to Si of the species", "atoms_like_it_with_itself": 2, "bond_lengths_ang": {"H": [1.67, 1.84, 1.87], "Ru": "2.69 to 2.78", "species Si": [2.42]}, "height_over_the_clean_face's_outermost_heavy_atom_ang": 0.2, "binding_energy_eV": {"r²SCAN": 280.03, "RPBE": 280.02, "PBEsol": 279.97}, "shifts": [{"from": "the substrate's own line", "eV": {"r²SCAN": 0.03, "RPBE": 0.02, "PBEsol": -0.02}, "initial-state_part_in_r²SCAN_eV": -0.08, "final-state_part_in_r²SCAN_eV": 0.11}], "in_r²SCAN": {"bader_charge_without_and_with_the_hole_e": [0.04, -0.26], "correction_for_the_hole's_images_already_included_eV": 0.0}}, {"line": "Ru 3d5/2", "atom": "Ru3", "which_is": "surface Ru bonded to 2 H and 9 Ru, and to Si of the species", "atoms_like_it_with_itself": 1, "bond_lengths_ang": {"H": [1.89, 1.89], "Ru": "2.59 to 2.71", "species Si": [2.92]}, "height_over_the_clean_face's_outermost_heavy_atom_ang": 0.0, "binding_energy_eV": {"r²SCAN": 279.69, "RPBE": 279.71, "PBEsol": 279.7}, "shifts": [{"from": "the substrate's own line", "eV": {"r²SCAN": -0.31, "RPBE": -0.28, "PBEsol": -0.29}, "initial-state_part_in_r²SCAN_eV": -0.22, "final-state_part_in_r²SCAN_eV": -0.09}], "in_r²SCAN": {"bader_charge_without_and_with_the_hole_e": [0.13, -0.18], "correction_for_the_hole's_images_already_included_eV": 0.0}}], "agreement_of_the_functionals": {"shifts_whose_sign_they_agree_on": 2, "shifts_whose_sign_they_disagree_on": 0, "other_shifts_within_0.1_eV_of_zero_in_one_or_more": 1, "their_mean_span": "0.09 eV, or 11% of the shifts' mean size"}, "clean_face's_top_atoms'_binding_energies_in_r²SCAN_eV": ["Ru bonded to 3 H and 9 Ru, 0.0 Å deep: 279.77", "Ru bonded to 12 Ru, 2.1 Å deep: 280.10"], "structure": {"about": "In Å, with z along the outward normal. The atoms with lines are numbered, and the rest of the species and the slab's nearest atoms follow.", "cell_ang": [[10.788, 0.0, 0.0], [-5.394, 9.343, 0.0], [0.0, 0.0, 20.0]], "atoms": ["Si1 0.00 0.00 0.00", "Ru2 -0.98 1.01 -1.97", "Ru3 1.70 0.98 -2.16", "H -1.09 1.28 -0.33", "H 1.13 0.64 0.72", "H -0.91 -0.53 1.05", "H 0.56 -1.58 -0.33", "H -1.01 2.70 -1.17", "H -3.56 7.12 -1.17", "Ru 0.38 -1.36 -1.98", "H -2.43 0.18 -1.18", "H 3.07 0.18 -1.14", "H 1.70 2.56 -1.13", "H 4.33 7.14 -1.18", "Ru 3.02 1.75 -4.25", "Ru 1.68 -0.58 -4.26", "Ru 0.34 1.74 -4.26", "Ru 0.37 3.33 -2.18", "Ru 4.40 0.98 -2.18", "Ru 3.04 3.32 -2.17", "Ru 3.07 -1.35 -2.18", "Ru -2.37 3.34 -2.19", "Ru -3.73 0.98 -2.18", "Ru -1.00 -0.58 -4.25", "Ru -2.35 1.75 -4.27", "Ru -2.39 -1.38 -2.17", "H -3.70 2.53 -1.13", "H 5.74 4.88 -1.14", "Ru -3.68 5.62 -2.19", "Ru 4.38 5.62 -2.17", "H 4.40 2.53 -1.14"]}, "run_times": ["the ground state of a slab in VASP, in PBEsol and then RPBE and then r²SCAN (84 atoms): 1,140 s on 16 vCPUs (AMD EPYC).", "a core hole of a slab in VASP, in PBEsol and then RPBE and then r²SCAN, 3 runs (84 atoms): 1,426 to 2,205 s each on 16 vCPUs (AMD EPYC)."]}